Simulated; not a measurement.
{"formula": "Mg3IrO6", "space_group": "R-3", "property": "dielectric response", "method": {"name": "r²SCAN finite displacements for the vibrations and the Born charges, by forces and Berry phases, and HSE06 perturbation theory for the electronic permittivity, at 0 K, in its magnetic order", "program": "dft", "known_error": "In our tests of this method on magnetic insulators in which HSE06 gave a value, most of them with a U, the electronic permittivity was typically 5% from the measured one (12 crystals, whose mean errors reached 10%), and the static one typically 7% (15, many measured at room temperature, whose mean errors reached 21%), but no tested crystal had a moment on a 4d or 5d metal."}, "notes": ["Perturbation theory here doesn't take r²SCAN with spin, so the electronic permittivity is HSE06's, on the same structure.", "The indices and the reflectance, at normal incidence, hold well below the gap and above the vibrations, and the polarisability is by Clausius and Mossotti's relation. A single permittivity is a mean over directions, and the single index and the reflectance follow from the mean electronic permittivity. The principal indices are listed lowest first, and the birefringence is their spread.", "Tensors have x along a and y in the plane of a and b, and a Born tensor is that of the atom at its site's listed position, with a row for each direction of the field. An element's sites are numbered in the structure's order.", "The listed frequencies are harmonic, at Γ and transverse, with each degenerate set given once. Stability away from Γ wasn't calculated.", "The values leave out spin–orbit coupling.", "The remaining notes are on the crystal's structure and ground state.", "With spin–orbit coupling a gap in r²SCAN is usually too narrow, so it needn't be nearer the real one than the gap without.", "The magnetic orders were compared without spin–orbit coupling, which is strong on Ir, and can change which is lowest.", "r²SCAN can choose the wrong magnetic order, or give one to a crystal that really has none."], "caution": "Some of these results are doubtful; see the notes after them.", "values": {"static_permittivity": 15.2, "electronic_permittivity": 5.08, "ionic_permittivity": 10.1, "refractive_index": 2.25, "principal_refractive_indices": [2.205, 2.279, 2.279], "birefringence": 0.074, "reflectance_below_the_gap": 0.149, "electronic_polarisability_Å3_per_formula_unit": 14.9, "static_permittivity_tensor": [[16.6, 0, 0], [0, 16.6, 0], [0, 0, 12.4]], "electronic_permittivity_tensor": [[5.19, 0, 0], [0, 5.19, 0], [0, 0, 4.86]], "born_charges_e": [{"site": "Mg", "mean": 2.33, "tensor": [[1.95, -0.23, -0.13], [-0.09, 2.8, -0.3], [-0.66, 0.32, 2.24]]}, {"site": "Ir1", "mean": 6.73, "tensor": [[6.61, -0.28, 0], [0.28, 6.61, 0], [0, 0, 6.95]]}, {"site": "Ir2", "mean": 6.57, "tensor": [[7.05, 0.07, 0], [-0.07, 7.05, 0], [0, 0, 5.62]]}, {"site": "O1", "mean": -2.26, "tensor": [[-1.81, 0.73, -0.76], [0.59, -2.82, 1.24], [-0.28, 0.88, -2.16]]}, {"site": "O2", "mean": -2.28, "tensor": [[-1.6, 0.61, -0.45], [0.54, -3.07, 0.78], [-0.25, 0.98, -2.17]]}], "infrared_active_frequencies_cm-1": [119, 128, 200, 239, 261, 266, 283, 298, 323, 347, 362, 386, 397, 412, 455, 480, 592, 619, 655, 673], "permittivity_that_each_adds": [0.11, 0.0, 0.12, 0.01, 3.8, 0.14, 0.7, 0.49, 0.09, 0.22, 0.05, 0.89, 0.06, 1.25, 0.35, 0.04, 0.29, 1.17, 0.01, 0.28], "other_optical_frequencies_cm-1": [206, 244, 256, 263, 269, 269, 333, 336, 348, 355, 425, 433, 451, 479, 655, 703, 745, 781], "highest_polar_longitudinal_frequency_cm-1": 786}, "structure": {"cell": {"a": 8.581, "c": 10.18}, "sites": [["Mg", "18f", 0.0423, 0.2676, 0.2072], ["Ir", "3a", 0, 0, 0], ["Ir", "3b", 0, 0, 0.5], ["O", "18f", 0.0239, 0.1867, 0.8837], ["O", "18f", 0.024, 0.2005, 0.3991]], "relaxed_in": "r²SCAN", "starting_structure": "a calculated one from the Alexandria database"}, "ground_state": {"method": "r²SCAN", "program": "dft", "energy_above_hull_meV_per_atom": 27, "magnetic_order": "ferrimagnetic"}, "notes_on_the_results": {"notes": ["Of the 10.1 that the ions add to the mean permittivity, 3.80 comes from the vibration at 261 cm⁻¹ (kinetic energy 65% Mg and 28% O), 1.25 from that at 412 cm⁻¹ (55% O and 36% Mg) and 1.17 from that at 619 cm⁻¹ (92% O). The lowest vibration that adds 0.1 or more is at 119 cm⁻¹ (76% Ir, 14% O and 11% Mg), and adds 0.11. The polar vibrations' mean frequency, weighted by what each adds and taken over inverse squares, is 308 cm⁻¹.", "The lowest optical vibration's kinetic energy is 76% Ir, 14% O and 11% Mg, and the highest one's 99% O.", "Where the gap without exact exchange is narrow or closed, as it is here, HSE06's electronic permittivity can be far off.", "The structure's symmetry forbids piezoelectricity.", "For comparison, the crystal was relaxed again and calculated wholly in PBEsol, with a U of 2.5 eV on Ir. Its volume there is 0.1% larger. That gives a mean electronic permittivity of 8.95 and a static one of 19.2, with the lowest vibration at 116 cm⁻¹. That relaxation, and any run in PBEsol with phonons or Berry phases, count in this record's times, but not in its values.", "The remaining notes are on the crystal's structure and ground state.", "Its opposed Ir moments are equal, as in an antiferromagnet, and it counts as ferrimagnetic only because no symmetry relates their sites.", "Without a U, the gap in r²SCAN of a compound with moments on an open d shell can be several times too narrow."]}, "run_times": {"this_property": ["r²SCAN finite-difference Γ-point phonons with their ground state (20 atoms, 196 k-points, spin-polarised): 13 min on 16 vCPUs (AMD EPYC).", "r²SCAN single point with Berry-phase polarisation, 21 runs (20 atoms, 6×6×6 k-mesh, spin-polarised): 61 s to 2.7 min each on 16 vCPUs (AMD EPYC), summing to 48 min.", "HSE06 single point (20 atoms, 54 k-points, spin-polarised): 36 s on 16 vCPUs (AMD EPYC).", "HSE06 DFPT permittivity and Born charges with their ground state (20 atoms, 54 k-points, spin-polarised): 33 min on 32 vCPUs (AMD EPYC).", "PBEsol+U single point (20 atoms, 54 k-points, spin-polarised): 12 s on 4 vCPUs (AMD EPYC).", "PBEsol+U single point, 2 runs (20 atoms, spin-polarised): 7 s (196 k-points) and 9 s (6×6×6 k-mesh) on 16 vCPUs (AMD EPYC).", "PBEsol+U relaxation (20 atoms, 108 k-points, spin-polarised, 4 steps): 7 s on 16 vCPUs (AMD EPYC).", "PBEsol+U single point with band energies, 3 runs (20 atoms, 196 k-points, spin-polarised): from 8 s (bands at 7 k-points) to 15 s (bands at 114 k-points) on 16 vCPUs (AMD EPYC), summing to 32 s.", "PBEsol+U DFPT Γ-point phonons, permittivity and Born charges with their ground state (20 atoms, 196 k-points, 448-point k-mesh for the field's response in a reduced basis, spin-polarised): 13 min on 32 vCPUs (AMD EPYC).", "Together these used 41 vCPU-hours."]}}